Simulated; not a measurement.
{"formula": "YSc2Rh9", "space_group": "R-3m", "property": "Bader charges", "method": {"name": "r²SCAN, with Bader's analysis of the density", "program": "our DFT code", "known_error": "In our tests on over 100 crystals, our DFT code's and VASP's mean charges of an element differed by 0.01 e in the median, and by about 0.3 e at most, in perchlorates, where our DFT code's match a calculation with all the electrons."}, "notes": ["Sites are numbered by element in the order of the structure's list, and are given only where an element's atoms differ by 0.05 e or more.", "A Bader charge is not an oxidation state: in a salt it's usually smaller, and in an alloy it also counts how the atoms share the space.", "Our own script averages the atoms' charges, and gives any maximum of the density on a bond between two like atoms of a non-metal or metalloid to those atoms.", "Electrons between the atoms, as in an electride, count as an atom's unless the density has a maximum there."], "values": {"mean_charges_e": {"Y": 1.81, "Sc": 1.66, "Rh": -0.57}, "charges_of_unlike_sites_e": {"Rh1": -0.74, "Rh2": -0.42, "Rh3": -0.59}, "mean_basin_volumes_Å3": {"Y": 14.5, "Sc": 11.1, "Rh": 17.7}}, "structure": {"cell": {"a": 5.151, "c": 25.651}, "sites": [["Y", "3a", 0, 0, 0], ["Sc", "6c", 0, 0, 0.1398], ["Rh", "3b", 0, 0, 0.5], ["Rh", "6c", 0, 0, 0.3333], ["Rh", "18h", 0.1656, 0.8344, 0.2489]], "relaxed_in": "r²SCAN", "starting_structure": "a calculated one from the Alexandria database"}, "ground_state": {"method": "r²SCAN", "program": "our DFT code", "energy_above_hull_meV_per_atom": 67, "magnetic_order": "none"}, "run_times": {"this_property": ["Our DFT code, r²SCAN single point with Bader charges (12 atoms, 500 k-points): 38 s on 4 vCPUs (Intel Xeon)."]}}